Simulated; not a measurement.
{"formula": "Sc4Co3Pt", "space_group": "Pmmm", "property": "optical response and colour of a metal", "method": {"name": "r²SCAN", "program": "dft", "known_error": "In our tests on 21 metals, its reflectance near 633 nm missed the measured one by 4 percentage points in the median, but by 19 to 28 in copper, TiN and AuAl₂, and in an earlier test by 38 in VN."}, "notes": ["The spectrum is that of independent particles, without local fields or spin–orbit coupling. The free electrons' damping isn't calculated, but taken as 0.1 eV. The transitions between bands are smeared by 0.1 eV, and their lifetimes, which would smooth peaks and dips, are left out.", "A reflectance is a flat surface's at normal incidence, and the colour is that of its mirror reflection in daylight. They and ε are means over polarisations. The film is free-standing and has that mean ε, and the sunlight is AM1.5G. The sphere is far smaller than the wavelength, and a value for a range is a mean over photon energy. The dip is the lowest clear local minimum from 390 to 750 nm, and its place is only rough.", "These are the figures of the magnetic order that is given, and can change much with that order. The plasma energy and colour can be far off if the moments are false.", "The lowest plasmon is taken as the first energy at which ε₁ rises through zero with an ε₂ under 2, or under 5 if that zero is sharp. The strongest peak of energy loss can lie far higher. Over 8 eV ε₁ often grazes zero, so the plasmon can be many eV wide, and another zero could have counted. Its energy hasn't been tested against measurement.", "The remaining notes are on the crystal's structure and ground state.", "r²SCAN puts the magnetic metals Cr, Fe and Co too low in energy beside many of their compounds, so one that has been made can seem unstable, most of all where that element is among its competing phases.", "r²SCAN can give a metal moments that are too large, or that the real one lacks, and can choose the wrong order."], "structure": {"cell": {"a": 3.203, "b": 4.5, "c": 8.968}, "sites": [["Sc", "1a", 0, 0, 0], ["Sc", "1c", 0, 0, 0.5], ["Sc", "2r", 0, 0.5, 0.2403], ["Co", "1f", 0.5, 0.5, 0], ["Co", "2s", 0.5, 0, 0.251], ["Pt", "1h", 0.5, 0.5, 0.5]], "relaxed_in": "r²SCAN", "starting_structure": "a calculated one from the Alexandria database"}, "values": {"unscreened_plasma_energy_of_free_electrons_eV": 4.7, "least_unscreened_plasma_energy_over_polarisations_eV": 4.37, "polarisation_of_plasmon_and_onset": "along a", "lowest_plasmon_eV": 13.74, "interband_onset_eV": null, "reflectance_percent": {"450 nm": 49, "550 nm": 44, "633 nm": 48, "650 nm": 48}, "permittivity_at_633_nm": {"ε1": 5.0, "ε2": 18}, "dip_in_reflectance": {"wavelength_nm": 520, "reflectance_percent": 43}, "interband_ε2": {"0.5 eV": 11, "0.75 eV": 8.6, "1 eV": 16, "1.25 eV": 17, "1.5 eV": 16, "2 eV": 18, "3 eV": 16, "5 eV": 9.5}, "colour_CIELAB": {"L*": 73, "a*": 5, "b*": -3, "C*": 6}, "sunlight_absorbed_by_an_opaque_piece_percent": 49, "daylight_through_a_10_nm_film_percent": 28, "width_of_hyperbolic_range_eV": 0.0, "absorption_of_a_small_sphere_in_water_um2_per_um3": {"400 to 700 nm": 13, "700 to 1350 nm": 7.0}, "mean_interband_ε2_from_800_to_2500_nm": 14}, "ground_state": {"method": "r²SCAN", "program": "dft", "energy_above_hull_meV_per_atom": 9, "magnetic_order": "ferromagnetic"}, "notes_on_the_results": {"notes": ["The free electrons' plasma energy is 4.70 eV (5.2 along a, 4.5 along b and 4.4 along c). The plasmon is given for light polarised along a, where the crystal conducts best. That polarisation's ε₁ first rises through zero at 1.60 eV, but with an ε₂ of 15 that is too damped to count as a plasmon. The lowest zero that is sharp, or has little loss, is the plasmon at 13.74 eV.", "Up to 8 eV, the mean ε₂ of the transitions between bands has local peaks of 18 at 2.0 eV and 18 at 2.7 eV. For light polarised along a, the ε₂ of the transitions between bands is already over 1 at 0.3 eV, the lowest energy that is looked at, so no onset is given. A clear window, in which it stays under 1 just above the plasmon, is looked for only where the plasmon lies under 5 eV.", "At 633 nm, depending on the polarisation, it reflects 43% along a, 51% along b and 50% along c, a contrast of 8 points.", "The absorption of a small sphere of it in water has no strong, clear peak between 0.5 and 5 eV, but rises to 56 μm² per μm³ by 5 eV. The sphere's plasmon needs ε₁ near −3.5 and a small ε₂.", "From 0.92 eV to 1.59 eV, ε₁ is negative for one polarisation and positive for another, and that is the widest of several such stretches. But to count as hyperbolic it has to be larger in size than ε₂ in both, and no such range is 0.05 eV wide. Within that stretch it comes nearest at 1.03 eV, where ε is −3.1 + 20i along a, 2.7 + 18i along b and 1.9 + 18i along c.", "The remaining notes are on the crystal's structure and ground state.", "The crystal lies 9 meV per atom above another structure of this formula, one built by analogy with a form of Sc₄Ni₃Pt, in space group R-3m."]}, "run_times": {"this_property": ["r²SCAN single point with independent-particle optics (8 atoms, 640 k-points, 80 empty bands, k·p interpolation between the k-points, spin-polarised): 15 min on 16 vCPUs (AMD EPYC)."]}}